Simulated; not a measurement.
{"film": "Rh", "face": "Rh(111)", "precursor": "Rh(hfac)(CO)2", "co_reactants": ["CH3CH2I", "H2"], "abbreviations": {"Hhfac": "hexafluoroacetylacetone (enol), C5H2O2F6", "hfac": "hexafluoroacetylacetonate, C5HO2F6"}, "about": "A calculated cycle of thermal atomic layer deposition (ALD), in growth on one face of the film itself, so it says nothing of nucleation on another material. Its values are calculated, and use a measurement only where they say so. The precursor and the process may never have been tried, and volatility wasn't calculated. * marks an adsorbed species, (g) a gas and (s) a solid. Formulas show which atoms are joined, and no multiple bonds.", "caveat": "In rev-vdW-DF2's tests of this slab with Cl, CO and an adatom, a finer k-mesh than the energies' moved an energy of adsorption by up to 0.01 eV (0.6%), a wider cell (where the site was the same) by 0.04 eV (2.1%), and more held layers by 0.06 eV (3.0%), where the percentages are of those energies' mean size. The clean slab has no moment in rev-vdW-DF2, but r²SCAN+rVV10 has a magnetic state that is 3 meV an atom lower, which isn't used.", "series": ["Thermal ALD on Rh(111) with CH3CH2I and then H2, in which the metal's precursor changes", "Thermal ALD on Rh(111) from Rh(hfac)(CO)2, in which the co-reactant changes", "Thermal ALD from Rh(hfac)(CO)2 and CH3CH2I and then H2, in which the film or its face changes"], "conditions": "Rh(hfac)(CO)2 at 10 Pa for 2 s, then CH3CH2I at 100 Pa for 10 s, then H2 at 100 Pa for 10 s, each followed by 5 s in vacuum.", "method": {"slab": "The slab was cut from the crystal at rev-vdW-DF2's lattice (a = 3.811 Å), and is 6.6 Å thick, with its lowest 50% of atoms held.", "dft": "Plane-wave PAW DFT in our DFT code. Each adsorbed fragment and each step was calculated alone on a slab about 11 to 14 Å wide. Learned potentials proposed poses and paths, and rev-vdW-DF2 gave the structures and the adsorbates' harmonic vibrations. r²SCAN+rVV10, optB88-vdW and RPBE are single points on those. optB88-vdW is close kin to rev-vdW-DF2, so their agreement shows little. RPBE has no dispersion, and can leave a molecule unbound on those structures, which acts as a false barrier to its landing, so its kinetics means little for bulky precursors.", "network": "The steps were listed by rule: the loss of each ligand, the scissions of small fragments, chosen transfers of H and of ligands, and the ways to volatile products. A step outside that list may be faster. A metal complex or silane that any of our cycles doses is taken only in the pose in which it lands, even where a step makes it on the face. Some have a form that is lower by 0.2 to about 2 eV, so such a step can be far too slow. A larger ligand breaks down only by the one or two routes that a rough search with the learned potential PET-MAD found easiest, and takes H in one order. That choice matters: for one Ru precursor, adding other cycles' carbon fragments cut the growth 7 to 600 times, and the precursor's own deposition thousands of times.", "rates": "Harmonic transition-state theory, on the adsorbates' own modes less a saddle's lowest, with those under 50 cm⁻¹ raised to that, and ideal gases with their full entropy. There's no tunnelling, and equivalent paths count once. Diffusion and a molecule's landing in its adsorbed state are assumed to have no barrier. An atom joins or leaves a solid, with no barrier, as a bare adatom. On a flat face a lone one usually lies well above the solid, so the last ligand may leave more easily at a real step or island. A metal atom can also do so with one of the face's O, as at a kink, and in a further run with one halogen. Either can give etching, which may or may not be real. Where DFT's layers of a compound film's own elements, or of Al or Zn, gather into islands, atoms also pass straight between those and the solids, which can speed etching as well as growth, though a step's values are a lone adatom's. Other atoms first have to leave theirs.", "simulation": "Our own mean-field rate equations, with 15 sites a nm² and nothing fitted to measurements, ran from the clean face for up to 100 cycles. Residues can go on building up for thousands, so even a growth that isn't marked as still changing may later fall, or stop. By-products never return, one with a metal, Si or B but no C or H leaves no faster than its vapour pressure in that functional allows (where it isn't also a reactant, and the calculated solids and 100 Pa of O2 can make it up; RPBE's is often many powers of ten above the others', and can give false etching), and the face keeps its structure. In a cycle, residues stay on top and block the face, and a solid that their chemical potentials favour is only noted. The precursor was also run by itself, on the steps that all its cycles on this face share, and once more with its metal's carbides, nitrides, oxides and phosphides free to grow and one atomic layer of the film within reach. Any carbon of its own can also become graphite, with no barrier, in a third such run, and in no other. In those three its own O, and its N except on a nitride, are crowded as its other fragments are. No other solid has a surface of its own, so the model can miss the growth of an oxide that ends a real window. The cycles ended sooner only where they repeated exactly, or were very slow to integrate. Any others are marked as still changing if their deposit varied by over 5% plus 0.005 atoms a nm² in the last 30, unless they swing. A swing's mean can depend on the time steps. Bare foreign adatoms that are under 1e-20 a site name no solid, unless the face also holds islands of them, or bare carbon chains.", "crowding": "A fragment's binding weakens as in DFT's layers of it, or of one with the same two or more atoms other than H, and steeply beyond the densest, which a small cell can make too sharp for a large ligand. Any other, and NH3, is raised by the layer's spreading pressure times its van der Waals footprint, and if it's volatile by at most its binding. Any attraction in DFT's layers is left out, unless single atoms gather into islands. A gas with a calculated vapour pressure counts as volatile above 1e-4 Pa, a sharp switch that can itself start or stop the growth. Only this cycle's own layers lend their curves, so another cycle on this face may crowd the same fragment differently. A molecule that may lie on top of the layer takes almost no room, so one that evaporates slowly can pile up past a layer. A metal complex's saddle is raised as its reactants are, and any other by the mean of its two sides. There are no hydrogen bonds between unlike species, so NH3 and H2O are hindered too much. In 5678 of our rev-vdW-DF2 calculations of a fragment or a saddle in a layer of another, made after this rule was chosen, the mean rise was 0.52 eV, and 0.80 eV by this rule, whose mean error was 0.50 eV (77% of the rises' mean size). 40% of those layers were of O, CO, Cl or F, and 75% on pure metals. A full layer can jam, since a step's products need their whole size in it, which can give a false lack of growth. Growth can be very sensitive to those sizes: making one residue 7% smaller cut one cycle's a hundredfold, and giving fragments that differ only in H their own sizes, in place of one, moved some onsets by over 200 K, in several functionals alike. The model also assumes that H crowds only H, that bare metal atoms crowd only each other, that a co-reactant's own O, N, halogen, Si, B, Al or Zn species crowd only each other (but for O beside a halide or oxide precursor), and that all the rest crowd each other. In DFT's layers those groups do crowd each other. The assumption stands in for a real layer's defects and for reactions on top of it, so the groups' amounts can add up to more than a real face holds. One further run has a single group. Where a layer was calculated in two cells, and its lone fragment binds more strongly in the wider one than in the narrower, that gain is left out, as is any smaller repulsion."}, "checks_against_measurements": ["This model missed our pass mark against published processes (70% of each outcome right, and temperatures within 50 K, better than guessing their median and 75% in order). So did an earlier version, whose cases guided its changes. It ran at its own doses, on flat faces, and is fitted to no case, but wasn't built blind to any. Growth counted, self-limited or not, at any temperature that the paper tried, unless one foreign solid stayed favoured. The figures are rev-vdW-DF2's. Its new cases are too few for a pass. Of 6 processes that grew the metal, it grew it in 3, but all of those are just old cases with one more dose. In 6 that grew an oxide or a nitride, it grew no metal, but nothing else either. For 7 precursors, its temperatures of decomposition were a mean 219 K from the published ones (42% of the absolute temperature; +162 K with its sign), or 120 K (23%; +40 K) if their carbon can become graphite, against 85 K for guessing their median. Many of the published ones are only upper bounds, and one is disputed. On the old cases, which are no test of the changes, it grew the metal in 19 of the 24 that did (RPBE in 4, and rev-vdW-DF2 in 2 if every adsorbate crowds every other), and wrongly in 3 of the 11 that didn't. It was off by 78 K (16%; +58 K) in 18 lowest reported temperatures of growth, against 47 K for guessing, and by 267 K (50%; +255 K) in 8 of decomposition, or 126 K (24%; +37 K) with graphite, against 86 K. Temperatures outside 50 to 650 °C count as those ends, and without graphite 9 of the 15 precursors didn't decompose below 650 °C. Most of the processes that grew the metal burn the ligands of Ru, Rh or Ir, and none confirms the model's growth from a chloride, or of a silicide or an aluminide.", "Against the tabulated enthalpies of 26 whole reactions of 12 precursors (halides, carbonyls and RuO₄), for each molecule of precursor, the mean absolute error was 1.57 eV (47% of the mean size) in rev-vdW-DF2, 1.59 (47%) in r²SCAN+rVV10, 1.94 (57%) in optB88-vdW and 1.76 (52%) in RPBE. Every one was too far uphill in every method, so the methods' spread doesn't show this error. VASP repeated three of them in all but RPBE, and was a further 0.05 to 0.36 eV uphill (2% to 13% of the error). In rev-vdW-DF2, 93 differences between them of over 0.3 eV (5.1 on average) were 15% off, and 95% had the right sign. So rev-vdW-DF2 missed our pass mark (0.5 eV and 15%). For 3 that burn two precursors' ligands, the mean absolute error was 5.53 eV (8.9% of the mean size) in rev-vdW-DF2, 4.46 (7.1%) in r²SCAN+rVV10, 5.67 (9.1%) in optB88-vdW and 4.88 (7.8%) in RPBE. So rev-vdW-DF2 missed our pass mark (the same).", "Against 15 barriers of small molecules on Ru, Rh, Ir and NiAl, derived from measurements (three are those of functionals that match molecular beams, one of them RPBE), the mean absolute error was 0.41 eV (46% of the mean size) in rev-vdW-DF2, 0.50 (55%) in r²SCAN+rVV10, 0.35 (39%) in optB88-vdW and 0.16 (18%) in RPBE. On average rev-vdW-DF2 put the 7 from the gas 0.56 eV (77%) too low, the 5 splittings on the surface 0.29 eV (31%) too low and the 3 recombinations 0.28 eV (22%) too high. In rev-vdW-DF2, 29 differences between them of over 0.2 eV (0.87 on average) were 58% off, and 86% had the right sign. So rev-vdW-DF2 missed our pass mark (0.2 eV and 25%, with differences under 50% off and 85% right in sign). RPBE met it. Trends between faces are barely tested. No measured case had a halogen, a precursor or a large ligand, or was on Mo or a silicide.", "Against 9 binding energies of H, O and small molecules on Ru, Rh and Ir, derived from measurements, the mean absolute error was 0.33 eV (29% of the mean size) in rev-vdW-DF2, 0.49 (43%) in r²SCAN+rVV10, 0.33 (29%) in optB88-vdW and 0.29 (25%) in RPBE. In rev-vdW-DF2, all of them were too strong. RPBE's error is mostly that of NH₃ and two alkanes, which it binds too weakly or not at all. In rev-vdW-DF2, 7 differences between them of over 0.2 eV (0.61 on average) were 25% off, and 100% had the right sign. So rev-vdW-DF2 missed our pass mark (0.2 eV and 25%, with differences under 50% off and 85% right in sign). Trends between faces are barely tested. No measured case had a halogen, a precursor or a large ligand, or was on Mo or a compound."], "this_network": {"fragments": 70, "steps": {"with a saddle": 92, "with no saddle on their lowest proposed path": 2, "with an estimated top": 3, "dropped, since a fragment of theirs falls apart by itself": 4}, "layers": 13}, "how_steps_are_given": "Each functional's list is the reaction energy and the barrier (electronic, in eV), and log10 of the rate constant per second at 200, 300 and 400 °C. All are for the bare face, and count from reactants that lie apart, so crowding changes them. A rate is the constant times each reactant's coverage, and a landing's is for one site at its dose's pressure. The bonds and the prefactor are rev-vdW-DF2's, and the prefactor goes with the electronic barrier at 300 °C. The lists of fastest steps rank only scissions, chosen transfers and desorption, and not additions or most other reverse steps, which may be faster.", "cycle": {"simulation": "rev-vdW-DF2's at 300 °C", "outcome": "self-limited growth", "its last cycle's balance for each Rh atom, to two figures, without traces but with side reactions, which an endless supply of gas can make huge": "Rh(hfac)(CO)2(g) + 3.7 CH3CH2I(g) + 5 H2(g) → Rh(s) + 0.87 CF3CHO(g) + 3.4 C2H4(g) + 3.1 CO(g) + 1.5 I2(g) + 2.7 CH4(g) + 3.4 HF(g) + 0.73 HI(g)", "doubt": "For its gases to leave at 300 °C, the model's crowding has to weaken their binding: I2's by at least 2.6 eV. On a real face they may stay, or react in another way.", "route": "One closed route along that cycle's net flows, for one unit of Rh. Others run beside it, so its net reaction needn't be the balance. On balance this route takes up no CH3CH2I.", "net": {"reaction": "Rh(hfac)(CO)2(g) + 11/2 H2(g) → Rh(s) + CF3CHO(g) + 3 CO(g) + 2 CH4(g) + 3 HF(g)", "electronic energy, and free energy at 200, 300 and 400 °C with each gas at 1 bar, in eV": {"rev-vdW-DF2": [-1.04, -2.96, -3.47, -3.96], "r²SCAN+rVV10": [-1.03, -2.96, -3.47, -3.96], "optB88-vdW": [-1.01, -2.93, -3.44, -3.93], "RPBE": [-2.06, -3.99, -4.5, -4.99]}, "agreement": "The functionals agree on the sign at 300 °C, where they differ by up to 1.06 eV, or 28% of its mean size.", "by_other_methods": {"about": "Enthalpy at 298 K, partly from measurement. The gases and the solid's free atoms are in each method, in Gaussians, with rev-vdW-DF2's vibrations. The atoms condense by their elements' measured enthalpies of sublimation (CRC Handbook, 2000), and a compound forms from its elements in rev-vdW-DF2. It has no spin–orbit coupling, whose lowering of a heavy atom would put deposition further downhill. No rate or simulation uses it. Against the tabulated enthalpies of 12 reductions of gaseous halides and oxides by H₂, the mean absolute error was 0.46 eV (20% of the mean size) in ωB97M-V, 0.55 (23%) in ωB97M(2) and 0.35 (15%) in CCSD(T). So ωB97M-V missed our pass mark (0.5 eV and 15%). On the 26 reactions by which the slabs' methods were checked, the mean absolute error was 0.72 eV (21% of the mean size) in ωB97M-V, 0.85 (25%) in ωB97M(2) and 0.32 (9.4%) in CCSD(T). On the 3 that burn ligands, the mean absolute error was 1.68 eV (2.7% of the mean size) in ωB97M-V, 1.68 (2.7%) in ωB97M(2) and 0.32 (2.1%) in CCSD(T) (on the 1 that gave a value). No scored case had Rh or Ir.", "enthalpy_at_25_°C_eV": {"CCSD(T)": -2.24, "ωB97M-V": -2.4, "ωB97M(2)": -1.96}}}, "doses": [{"dose": "Rh(hfac)(CO)2", "sum": "Rh(hfac)(CO)2(g) + C* → Rh(s) + CF3CHO(g) + 3 CO(g) + 3 CF*", "steps": [{"step": "Rh(hfac)(CO)2(g) → Rh(hfac)(CO)2*", "rev-vdW-DF2": [-3.38, 0.0, 3.6, 3.6, 3.5], "r²SCAN+rVV10": [-4.25, 0.0, 3.6, 3.6, 3.5], "optB88-vdW": [-3.41, 0.0, 3.6, 3.6, 3.5], "RPBE": [-0.41, 0.0, 1.5, 0.8, 0.3]}, {"step": "Rh(hfac)(CO)2* → Rh(CO)2* + hfac*", "rev-vdW-DF2": [0.13, 0.87, 3.9, 5.5, 6.6], "r²SCAN+rVV10": [0.09, 0.89, 3.7, 5.3, 6.4], "optB88-vdW": [0.23, 0.9, 3.6, 5.2, 6.4], "RPBE": [0.11, 0.88, 3.8, 5.4, 6.5], "bonds_at_the_saddle": "Rh–O 2.37 Å", "log10_prefactor": 13.1}, {"step": "hfac* → CHC(CF3)O* + CF3CO*", "rev-vdW-DF2": [-0.02, 0.72, 6.4, 7.7, 8.6], "r²SCAN+rVV10": [-0.02, 0.78, 5.7, 7.1, 8.1], "optB88-vdW": [0.06, 0.77, 5.8, 7.2, 8.2], "RPBE": [-0.26, 0.6, 7.7, 8.8, 9.5], "bonds_at_the_saddle": "C–C 1.93 Å", "log10_prefactor": 14.0}, {"step": "CHC(CF3)O* → CC(CF3)O* + H*", "rev-vdW-DF2": [-0.05, 0.52, 8.6, 9.4, 10.0], "r²SCAN+rVV10": [-0.11, 0.52, 8.7, 9.5, 10.0], "optB88-vdW": [0.02, 0.59, 7.9, 8.8, 9.5], "RPBE": [-0.01, 0.57, 8.1, 9.0, 9.6], "bonds_at_the_saddle": "C–H 1.61 Å", "log10_prefactor": 14.0}, {"step": "CC(CF3)O* → CF3CO* + C*", "rev-vdW-DF2": [-0.1, 0.69, 6.0, 7.2, 8.1], "r²SCAN+rVV10": [-0.23, 0.67, 6.2, 7.4, 8.2], "optB88-vdW": [-0.08, 0.71, 5.8, 7.0, 7.9], "RPBE": [0.02, 0.7, 5.9, 7.1, 8.0], "bonds_at_the_saddle": "C–C 2.03 Å", "log10_prefactor": 13.3}, {"step": "CF3CO* + H* → CF3CHO*", "rev-vdW-DF2": [0.45, 0.7, 4.9, 6.3, 7.2], "r²SCAN+rVV10": [0.49, 0.74, 4.5, 5.9, 6.9], "optB88-vdW": [0.36, 0.69, 5.0, 6.3, 7.3], "RPBE": [0.43, 0.67, 5.2, 6.5, 7.4], "bonds_at_the_saddle": "C–H 1.38 Å", "log10_prefactor": 12.4}, {"step": "CF3CHO* → CF3CHO(g)", "rev-vdW-DF2": [1.24, 1.24, 5.6, 7.7, 9.2], "r²SCAN+rVV10": [1.63, 1.63, 1.5, 4.4, 6.4], "optB88-vdW": [1.29, 1.29, 5.1, 7.4, 8.9], "RPBE": [0.15, 0.15, 13.0, 13.1, 13.1], "log10_prefactor": 18.7}, {"step": "CF3CO* → CF3* + CO*", "rev-vdW-DF2": [-0.88, 1.38, -0.8, 1.7, 3.5], "r²SCAN+rVV10": [-0.92, 1.41, -1.0, 1.5, 3.3], "optB88-vdW": [-0.89, 1.4, -0.9, 1.6, 3.4], "RPBE": [-0.99, 1.37, -0.7, 1.8, 3.6], "bonds_at_the_saddle": "C–C 2.02 Å", "log10_prefactor": 13.9}, {"step": "Rh(CO)2* → Rh(CO)* + CO*", "rev-vdW-DF2": [0.16, 0.29, 10.0, 10.6, 11.0], "r²SCAN+rVV10": [0.25, 0.35, 9.4, 10.1, 10.5], "optB88-vdW": [0.13, 0.24, 10.6, 11.0, 11.4], "RPBE": [0.0, 0.12, 11.8, 12.0, 12.2], "bonds_at_the_saddle": "Rh–O 3.14 Å", "log10_prefactor": 13.1}, {"step": "CF3* → CF2* + F*", "rev-vdW-DF2": [-0.09, 0.35, 9.2, 9.8, 10.3], "r²SCAN+rVV10": [-0.21, 0.34, 9.3, 9.9, 10.3], "optB88-vdW": [-0.09, 0.34, 9.3, 9.9, 10.4], "RPBE": [0.11, 0.45, 8.1, 8.9, 9.5], "bonds_at_the_saddle": "C–F 1.94 Å", "log10_prefactor": 12.9}, {"step": "Rh(CO)* → Rh* + CO*", "rev-vdW-DF2": [0.14, 0.35, 9.2, 9.9, 10.3], "r²SCAN+rVV10": [0.17, 0.31, 9.6, 10.2, 10.6], "optB88-vdW": [0.18, 0.34, 9.3, 9.9, 10.4], "RPBE": [0.25, 0.42, 8.5, 9.3, 9.8], "bonds_at_the_saddle": "Rh–C 2.54 Å", "log10_prefactor": 12.9}, {"step": "CF2* → CF* + F*", "rev-vdW-DF2": [-0.68, 0.38, 9.0, 9.7, 10.2], "r²SCAN+rVV10": [-0.83, 0.38, 9.0, 9.7, 10.2], "optB88-vdW": [-0.67, 0.36, 9.2, 9.8, 10.3], "RPBE": [-0.57, 0.43, 8.5, 9.2, 9.8], "bonds_at_the_saddle": "F–C 1.85 Å", "log10_prefactor": 13.0}, {"step": "CO* → CO(g)", "times": "3", "rev-vdW-DF2": [2.1, 2.1, -5.7, -1.9, 0.7], "r²SCAN+rVV10": [2.3, 2.3, -7.8, -3.7, -0.8], "optB88-vdW": [2.0, 2.0, -4.6, -1.0, 1.5], "RPBE": [1.58, 1.58, -0.2, 2.7, 4.6], "log10_prefactor": 16.6}, {"step": "C* + F* → CF*", "times": "2", "rev-vdW-DF2": [-0.44, 1.05, 1.6, 3.5, 4.9], "r²SCAN+rVV10": [-0.21, 1.28, -0.8, 1.5, 3.2], "optB88-vdW": [-0.41, 1.06, 1.5, 3.4, 4.8], "RPBE": [-0.61, 0.95, 2.6, 4.4, 5.6], "bonds_at_the_saddle": "C–F 1.92 Å", "log10_prefactor": 12.8}, {"step": "Rh* → Rh(s)", "reaction_energy_eV": {"rev-vdW-DF2": -1.55, "r²SCAN+rVV10": -1.62, "optB88-vdW": -1.47, "RPBE": -1.36}}]}, {"dose": "H2", "sum": "11/2 H2(g) + 3 CF* → 2 CH4(g) + 3 HF(g) + C*", "steps": [{"step": "H2(g) → H2*", "times": "11/2", "rev-vdW-DF2": [-0.47, 0.0, 5.8, 5.7, 5.7], "r²SCAN+rVV10": [-0.65, 0.0, 5.8, 5.7, 5.7], "optB88-vdW": [-0.39, 0.0, 5.8, 5.7, 5.7], "RPBE": [-0.22, 0.0, 5.8, 5.7, 5.7]}, {"step": "CF* → C* + F*", "times": "3", "rev-vdW-DF2": [0.44, 1.49, -2.4, 0.3, 2.2], "r²SCAN+rVV10": [0.21, 1.49, -2.4, 0.3, 2.2], "optB88-vdW": [0.41, 1.47, -2.2, 0.5, 2.4], "RPBE": [0.61, 1.56, -3.2, -0.3, 1.7], "bonds_at_the_saddle": "C–F 1.92 Å", "log10_prefactor": 13.4}, {"step": "H2* → 2 H*", "times": "11/2", "rev-vdW-DF2": [-0.57, 0.02, 13.0, 13.1, 13.1], "r²SCAN+rVV10": [-0.62, 0.01, 13.0, 13.1, 13.1], "optB88-vdW": [-0.53, 0.04, 13.0, 13.1, 13.1], "RPBE": [-0.53, 0.03, 13.0, 13.1, 13.1], "bonds_at_the_saddle": "H–H 1.17 Å", "log10_prefactor": 13.3}, {"step": "C* + H* → CH*", "times": "2", "rev-vdW-DF2": [-0.28, 0.74, 5.5, 6.9, 7.8], "r²SCAN+rVV10": [-0.17, 0.82, 4.7, 6.2, 7.3], "optB88-vdW": [-0.35, 0.74, 5.5, 6.9, 7.9], "RPBE": [-0.37, 0.73, 5.6, 7.0, 8.0], "bonds_at_the_saddle": "C–H 1.61 Å", "log10_prefactor": 13.4}, {"step": "CH* + H* → CH2*", "times": "2", "rev-vdW-DF2": [0.59, 0.64, 6.3, 7.5, 8.4], "r²SCAN+rVV10": [0.65, 0.69, 5.7, 7.1, 8.0], "optB88-vdW": [0.56, 0.64, 6.3, 7.6, 8.4], "RPBE": [0.55, 0.62, 6.6, 7.8, 8.6], "bonds_at_the_saddle": "C–H 1.44 Å", "log10_prefactor": 13.2}, {"step": "CH2* + H* → CH3*", "times": "2", "rev-vdW-DF2": [0.18, 0.59, 6.7, 7.9, 8.7], "r²SCAN+rVV10": [0.23, 0.64, 6.1, 7.4, 8.3], "optB88-vdW": [0.12, 0.58, 6.8, 7.9, 8.8], "RPBE": [0.14, 0.58, 6.8, 7.9, 8.8], "bonds_at_the_saddle": "C–H 1.58 Å", "log10_prefactor": 13.1}, {"step": "CH3* + H* → CH4*", "times": "2", "rev-vdW-DF2": [0.05, 0.67, 6.7, 8.0, 9.0], "r²SCAN+rVV10": [0.22, 0.79, 5.3, 6.9, 8.1], "optB88-vdW": [-0.15, 0.57, 7.7, 8.9, 9.8], "RPBE": [-0.47, 0.44, 9.0, 10.0, 10.7], "bonds_at_the_saddle": "C–H 1.55 Å", "log10_prefactor": 13.9}, {"step": "CH4* → CH4(g)", "times": "2", "rev-vdW-DF2": [0.14, 0.14, 11.2, 11.3, 11.3], "r²SCAN+rVV10": [0.21, 0.21, 10.6, 10.8, 10.9], "optB88-vdW": [0.19, 0.19, 10.8, 10.9, 11.0], "RPBE": [-0.11, 0.0, 13.0, 13.1, 13.1], "log10_prefactor": 12.6}, {"step": "F* + H* → HF*", "times": "3", "rev-vdW-DF2": [0.21, 0.78, 6.0, 7.4, 8.3], "r²SCAN+rVV10": [0.47, 0.97, 3.9, 5.6, 6.9], "optB88-vdW": [0.2, 0.79, 5.9, 7.3, 8.3], "RPBE": [-0.13, 0.68, 7.0, 8.2, 9.0], "bonds_at_the_saddle": "F–H 1.39 Å", "log10_prefactor": 14.2}, {"step": "HF* → HF(g)", "times": "3", "rev-vdW-DF2": [0.19, 0.19, 11.6, 11.8, 12.0], "r²SCAN+rVV10": [0.25, 0.25, 11.0, 11.3, 11.5], "optB88-vdW": [0.21, 0.21, 11.4, 11.6, 11.8], "RPBE": [0.05, 0.05, 13.0, 13.0, 13.0], "log10_prefactor": 13.5}]}]}, "competing_reactions": {"fastest_steps_of_each_reactant_and_ligand": {"Rh(hfac)(CO)2*": [{"step": "Rh(hfac)(CO)2* → Rh(hfac)(CO)* + CO*", "rev-vdW-DF2": [0.09, 0.4, 9.3, 10.0, 10.6], "r²SCAN+rVV10": [0.2, 0.44, 8.9, 9.7, 10.3], "optB88-vdW": [0.09, 0.38, 9.5, 10.2, 10.7], "RPBE": [-0.15, 0.27, 10.7, 11.2, 11.6], "bonds_at_the_saddle": "Rh–C 2.93 Å", "log10_prefactor": 13.5}, {"step": "Rh(hfac)(CO)2* → Rh(CO)2* + hfac*", "values": "as above"}, {"step": "Rh(hfac)(CO)2* → Rh(CF3C(O)CC(CF3)O)(CO)2* + H*", "rev-vdW-DF2": [0.29, 1.36, 0.4, 2.7, 4.3], "r²SCAN+rVV10": [0.29, 1.48, -0.8, 1.7, 3.5], "optB88-vdW": [0.41, 1.49, -0.9, 1.6, 3.4], "RPBE": [0.26, 1.28, 1.3, 3.4, 5.0], "bonds_at_the_saddle": "C–H 1.58 Å", "log10_prefactor": 14.7}, {"step": "Rh(hfac)(CO)2* → Rh(hfac)(CO)2(g)", "rev-vdW-DF2": [3.38, 3.38, -16.6, -10.3, -5.9], "r²SCAN+rVV10": [4.25, 4.25, -25.9, -17.9, -12.4], "optB88-vdW": [3.41, 3.41, -16.9, -10.5, -6.1], "RPBE": [0.41, 0.41, 13.0, 13.1, 13.1], "log10_prefactor": 19.5}], "CH3CH2I*": [{"step": "CH3CH2I* → C2H4* + H* + I*", "note": "In DFT further bonds parted beyond its top. No minimum was found for CH2CH2I*, whose pieces stand for it.", "rev-vdW-DF2": [-1.58, 0.19, 11.8, 12.0, 12.2], "r²SCAN+rVV10": [-1.86, 0.21, 11.7, 11.9, 12.0], "optB88-vdW": [-1.49, 0.2, 11.7, 11.9, 12.1], "RPBE": [-1.22, 0.26, 11.1, 11.4, 11.6], "bonds_at_the_saddle": "C–H 1.20 Å", "log10_prefactor": 13.7}, {"step": "CH3CH2I* → C2H5* + I*", "rev-vdW-DF2": [-1.21, 0.39, 9.6, 10.2, 10.7], "r²SCAN+rVV10": [-1.4, 0.39, 9.6, 10.2, 10.7], "optB88-vdW": [-1.21, 0.4, 9.5, 10.1, 10.6], "RPBE": [-1.01, 0.54, 8.0, 8.9, 9.5], "bonds_at_the_saddle": "C–I 2.73 Å", "log10_prefactor": 13.6}, {"step": "CH3CH2I* → CH3CH2I(g)", "rev-vdW-DF2": [1.34, 1.34, 2.5, 4.8, 6.5], "r²SCAN+rVV10": [1.57, 1.57, 0.1, 2.8, 4.7], "optB88-vdW": [1.32, 1.32, 2.7, 5.0, 6.6], "RPBE": [0.32, 0.32, 13.0, 13.1, 13.1], "log10_prefactor": 16.6}], "H2*": [{"step": "H2* → 2 H*", "values": "as above"}, {"step": "H2* → H2(g)", "rev-vdW-DF2": [0.47, 0.47, 9.4, 10.2, 10.7], "r²SCAN+rVV10": [0.65, 0.65, 7.4, 8.6, 9.3], "optB88-vdW": [0.39, 0.39, 10.3, 10.9, 11.3], "RPBE": [0.22, 0.22, 12.0, 12.3, 12.6], "log10_prefactor": 14.3}], "CO*": [{"step": "CO* → CO(g)", "values": "as above"}, {"step": "CO* → C* + O*", "rev-vdW-DF2": [0.96, 2.8, -16.9, -11.8, -8.2], "r²SCAN+rVV10": [0.79, 2.83, -17.2, -12.1, -8.4], "optB88-vdW": [1.0, 2.84, -17.4, -12.2, -8.5], "RPBE": [1.24, 3.04, -19.5, -13.9, -10.0], "bonds_at_the_saddle": "C–O 1.86 Å", "log10_prefactor": 12.8}], "hfac*": [{"step": "hfac* → CHC(CF3)O* + CF3CO*", "values": "as above"}, {"step": "hfac* → CF3C(O)CC(CF3)O* + H*", "rev-vdW-DF2": [0.19, 0.84, 6.0, 7.4, 8.3], "r²SCAN+rVV10": [0.27, 0.91, 5.3, 6.8, 7.8], "optB88-vdW": [0.23, 0.94, 5.0, 6.5, 7.6], "RPBE": [-0.14, 0.83, 6.2, 7.5, 8.4], "bonds_at_the_saddle": "C–H 1.66 Å", "log10_prefactor": 14.8}]}, "the_precursor_alone": {"about": "One dose and purge of the precursor on the clean face at 400 °C, in rev-vdW-DF2's simulation.", "gases_given_off_less_taken_up_per_nm2": {"CO(g)": 10, "Rh(hfac)(CO)2(g)": -3.1, "CF3CHO(g)": 2.0, "HF(g)": 0.38, "H2(g)": 0.37}, "left_on_each_nm2": {"CF*": 5.8, "F*": 2.0, "CF3*": 1.5}, "one_of_its_routes": "Rh(hfac)(CO)2(g) → Rh(s) + CF3CHO(g) + 1/2 CF3* + 3 CO(g) + 3/2 CF*", "steps": [{"step": "Rh(hfac)(CO)2(g) → Rh(hfac)(CO)2*", "values": "as above"}, {"step": "Rh(hfac)(CO)2* → Rh(hfac)(CO)* + CO*", "values": "as above"}, {"step": "Rh(hfac)(CO)* → Rh(CO)* + hfac*", "rev-vdW-DF2": [0.21, 5.8, 7.0, 7.9], "r²SCAN+rVV10": [0.14, 0.6, 6.5, 7.6, 8.3], "optB88-vdW": [0.28, 0.72, 5.1, 6.4, 7.4], "RPBE": [0.25, 0.81, 4.2, 5.7, 6.7], "bonds_at_the_saddle": "Rh–O 2.77 Å", "log10_prefactor": 12.8}, {"step": "hfac* → CF3C(O)CC(CF3)O* + H*", "values": "as above"}, {"step": "CF3C(O)CC(CF3)O* → CC(CF3)O* + CF3CO*", "rev-vdW-DF2": [-0.26, 0.64, 6.4, 7.5, 8.3], "r²SCAN+rVV10": [-0.39, 0.61, 6.8, 7.8, 8.5], "optB88-vdW": [-0.15, 0.74, 5.4, 6.7, 7.6], "RPBE": [-0.13, 0.85, 4.2, 5.6, 6.7], "bonds_at_the_saddle": "C–C 1.95 Å", "log10_prefactor": 13.1}, {"step": "CC(CF3)O* → CF3CO* + C*", "values": "as above"}, {"step": "CF3CO* + H* → CF3CHO*", "values": "as above"}, {"step": "CF3CHO* → CF3CHO(g)", "values": "as above"}, {"step": "CF3CO* → CF3* + CO*", "values": "as above"}, {"step": "CF3* → CF2* + F*", "times": "1/2", "values": "as above"}, {"step": "Rh(CO)* → Rh* + CO*", "values": "as above"}, {"step": "CF2* → CF* + F*", "times": "1/2", "values": "as above"}, {"step": "CO* → CO(g)", "times": "3", "values": "as above"}, {"step": "C* + F* → CF*", "values": "as above"}, {"step": "Rh* → Rh(s)", "values": "as above"}]}, "by_thermodynamics": {"about": "Each reactant's most favourable overall reaction by itself or with the film, whatever its rate, among the calculated solids and this network's gases, by rev-vdW-DF2's free energy at 300 °C.", "Rh(hfac)(CO)2": {"reaction": "Rh(hfac)(CO)2(g) → RhF3(s) + 4 C(s) + CHF3(g) + 2 CO2(g)", "electronic energy, and free energy at 200, 300 and 400 °C with each gas at 1 bar, in eV": {"rev-vdW-DF2": [-2.44, -3.49, -3.69, -3.89], "r²SCAN+rVV10": [-2.92, -3.97, -4.17, -4.37], "optB88-vdW": [-2.77, -3.82, -4.02, -4.22], "RPBE": [-1.55, -2.6, -2.8, -3.0]}, "agreement": "The functionals agree on the sign at 300 °C, where they differ by up to 1.37 eV, or 37% of its mean size."}, "CH3CH2I": {"reaction": "1/3 Rh(s) + CH3CH2I(g) → 1/3 RhI3(s) + 3/4 C(s) + 5/4 CH4(g)", "electronic energy, and free energy at 200, 300 and 400 °C with each gas at 1 bar, in eV": {"rev-vdW-DF2": [-1.23, -1.23, -1.22, -1.21], "r²SCAN+rVV10": [-1.34, -1.34, -1.33, -1.33], "optB88-vdW": [-1.33, -1.33, -1.32, -1.32], "RPBE": [-0.8, -0.8, -0.79, -0.78]}, "agreement": "The functionals agree on the sign at 300 °C, where they differ by up to 0.54 eV, or 46% of its mean size."}, "H2": "none"}, "decomposition_in_the_gas": {"method": "Single points in Gaussian bases in our DFT code, on PBE0-D3(BJ) structures, for the single steps that a search with the learned potential OrbMol-v2 found likeliest. Saddles have transition-state theory's rates, and bonds that break without one a ceiling, from rejoining at every collision. The rates are for 10 Pa of the vapour in 100 Pa of N2, and are forward ones alone, so less is lost where the products rejoin. Surfaces, chains and routes of several steps aren't counted, and can be far faster. Against 5 measured rates of silanes' and aluminium alkyls' eliminations at high pressure, the rates were off by a mean factor of 18.1 in ωB97M-V, 19.8 in PBE0-D3(BJ) and 86.0 in r²SCAN-D4. As free-energy barriers, in ωB97M-V, 8 differences between them of over 0.2 eV (0.68 on average) were 29% off, and 100% had the right sign. So ωB97M-V missed our pass mark (tenfold, with differences under 50% off and 85% right in sign). No transition metal's rate was checked, nor the slowing at low pressure. These rates aren't in the simulation.", "Rh(hfac)(CO)2": {"fastest_at_400_°C": "Rh(hfac)(CO)2 → Rh(hfac)(CO) + CO", "log10 of a ceiling on the calculated channels' forward rate per second at 200, 300 and 400 °C": {"ωB97M-V": [-3.6, 0.2, 2.9], "PBE0-D3(BJ)": [-6.6, -2.2, 0.8], "r²SCAN-D4": [-8.3, -3.6, -0.4], "ωB97M(2)": [-6.4, -2.1, 1.0], "CCSD(T)": [-5.9, -1.6, 1.3]}}, "CH3CH2I": {"fastest_at_400_°C": "CH3CH2I → C2H5 + I", "log10 of a ceiling on the calculated channels' forward rate per second at 200, 300 and 400 °C": {"ωB97M-V": [-9.1, -5.1, -2.4], "PBE0-D3(BJ)": [-9.4, -5.3, -2.5], "r²SCAN-D4": [-8.0, -4.2, -1.5], "ωB97M(2)": [-10.2, -6.0, -3.1], "CCSD(T)": [-10.0, -5.8, -3.0]}}, "H2": {"fastest_at_400_°C": "H2 → 2 H", "log10 of a ceiling on the calculated channels' forward rate per second at 200, 300 and 400 °C": {"ωB97M-V": [-39.8, -31.6, -25.8], "PBE0-D3(BJ)": [-38.0, -30.1, -24.5], "r²SCAN-D4": [-39.4, -31.3, -25.6], "ωB97M(2)": [-39.8, -31.6, -25.8], "CCSD(T)": [-40.2, -31.9, -26.1]}}}}, "simulated_growth": {"about": "Simulated every 25 °C. Growth is the metal's atoms a nm² in the last cycle, and counts from 0.15. It's unlimited, as in chemical vapour deposition, if it's over 30 or if a dose of the precursor by itself still deposits over a quarter as much after 200 to 1,900 s of it, on the shared steps, which lack any traps or routes that this cycle's add. That deposit may then still be changing, by tenfold or more. What one reactant deposits otherwise is named at about that share, and etching is a net loss of the metal. Such rates assume an endless supply of gas. Self-limited growth needn't be saturated, since the cycle may clear the residues that stop a reactant by itself. A window is where growth is self-limited, the metal's share of the deposit is within 9 at.% of the film's, the precursor doesn't go on depositing with its residues, and no foreign solid is named. One is named only if it's favoured at the end of every dose (in unlimited growth, of the precursor's), among the elements and the incomplete set of compounds, nearly all binary, that were calculated. The face also has to hold over one atom a nm² of each of its foreign elements, even if only in whole ligands, so a solid may be favoured within a window too. Of several, the one that gains most for each of its atoms is named, though another may be more stable. Where the cycles swing, and no solid passes that test in all of them, one that passes it in over half of them is named. All four functionals put every checked deposition from a halide, a carbonyl or RuO4 too far uphill, by about half of its enthalpy's mean size, so a lack of growth, or etching, may be false even where they agree.", "doubt": "The precursor's carbon has no sink in the model's main runs, so any that stays shuts the face, and limits the growth by assumption. A lack of deposition by the precursor alone, or a window's upper end, is therefore no sign that it's stable. In the other limit, if its carbon can also become graphite with no barrier, which may be too easy, the precursor alone still stops up to 650 °C in rev-vdW-DF2. Other residues, or fragments that don't reach bare C, can still shut the face, so that is no sign of stability either. RhF3 leaves as fast as its vapour pressure in the model allows at 400 to 450 °C in rev-vdW-DF2; 500 to 600 °C in r²SCAN+rVV10; 450 to 500 °C in optB88-vdW. That rate is an upper bound, and the pressure can be several powers of ten off, so any etching, onset or end of growth there is unsure. At 300 to 325 °C in RPBE the cycles don't settle, but swing, and their mean is given. Such swings need the model's uniform layer, and may not be real.", "rev-vdW-DF2": {"outcomes": {"50 to 100 °C": "no growth of Rh, with solid C favoured", "125 to 150 °C": "self-limited growth, with solid C favoured", "175 to 650 °C": "self-limited growth"}, "°C": [100, 150, 200, 250, 300, 350, 400], "Rh in a cycle": [0.019, 0.98, 2.7, 3.6, 3.5, 3.3, 3.0], "Rh from the precursor alone, with no sink for its carbon": [0, 0, 0, 0, 0, 0, 0], "Rh from the precursor alone, if its residues can form solids, and its carbon graphite, with no barrier": [0, 0, 0, 0, 0, 0, 0], "C left in broken ligands by its first dose": [6.3, 7.3, 10, 12, 7.9, 7.4, 7.3], "at_100_°C_where_the_cycles_give_no_growth": {"left_on_each_nm2": {"CO*": 12, "I*": 7.0, "H*": 0.14}, "most_limiting_step": "CO* → CO(g), in the dose and purge of CH3CH2I. Its barrier on the bare face is 2.10 eV. Made ten times faster both ways, it raises the growth a few cycles later from 0.019 to 0.087, the most of 18 tried that pile up no residue. Over the last 20 of 200 more cycles the mean growth is 0.1 with that haste, and 0.019 without."}}, "r²SCAN+rVV10": {"outcomes": {"50 to 100 °C": "no growth of Rh, with solid C favoured", "125 to 150 °C": "no growth of Rh", "175 to 650 °C": "self-limited growth"}, "°C": [100, 150, 200, 250, 300, 350, 400], "Rh in a cycle": [0, 0.042, 1.5, 4.0, 3.9, 3.8, 3.6], "Rh from the precursor alone, with no sink for its carbon": [0.015, 0.0063, 0, 0, 0, 0, 0], "Rh from the precursor alone, if its residues can form solids, and its carbon graphite, with no barrier": [0.026, 0.0074, 0, 0, 0, 0, 0], "C left in broken ligands by its first dose": [6.9, 7.1, 8.1, 12, 12, 7.8, 7.6], "at_150_°C_where_the_cycles_give_no_growth": {"left_on_each_nm2": {"CO*": 12, "I*": 7.0, "H*": 1.2}, "most_limiting_step": "CO* → CO(g), in the dose and purge of Rh(hfac)(CO)2. Its barrier on the bare face is 2.30 eV. Made ten times faster both ways, it raises the growth a few cycles later from 0.042 to 0.26, the most of 21 tried that pile up no residue. Over the last 20 of 200 more cycles the mean growth is 0.26 with that haste, and 0.042 without."}}, "optB88-vdW": {"outcomes": {"50 to 100 °C": "no growth of Rh, with solid C favoured", "125 to 150 °C": "self-limited growth, with solid C favoured", "175 to 650 °C": "self-limited growth"}, "°C": [100, 150, 200, 250, 300, 350, 400], "Rh in a cycle": [0.071, 1.4, 3.1, 3.3, 3.3, 3.1, 2.9], "Rh from the precursor alone, with no sink for its carbon": [0, 0, 0, 0, 0, 0, 0], "Rh from the precursor alone, if its residues can form solids, and its carbon graphite, with no barrier": [0.0059, 0, 0, 0, 0, 0, 0], "C left in broken ligands by its first dose": [6.5, 8.0, 11, 11, 7.4, 7.2, 7.1], "at_100_°C_where_the_cycles_give_no_growth": {"left_on_each_nm2": {"CO*": 10, "I*": 7.0, "CC(CF3)O*": 0.21}, "most_limiting_step": "CO* → CO(g), in the dose and purge of CH3CH2I. Its barrier on the bare face is 2.00 eV. Made ten times faster both ways, it raises the growth a few cycles later from 0.071 to 0.21, the most of 19 tried that pile up no residue. Over the last 20 of 200 more cycles the mean growth is 0.21 with that haste, and 0.071 without."}}, "RPBE": {"outcomes": {"50 to 125 °C": "no growth of Rh", "150 to 275 °C": "no growth of Rh, with solid C favoured", "300 to 650 °C": "self-limited growth"}, "°C": [100, 150, 200, 250, 300, 350, 400], "Rh in a cycle": [0, 0.031, 0.016, 0.08, 0.19, 0.23, 0.22], "Rh from the precursor alone, with no sink for its carbon": [0, 0, 0, 0, 0, 0, 0], "Rh from the precursor alone, if its residues can form solids, and its carbon graphite, with no barrier": [0, 0, 0, 0, 0, 0, 0], "where_the_layer_swings_from_cycle_to_cycle_so_that_the_last_ones'_mean_is_given": "300 to 325 °C", "C left in broken ligands by its first dose": [0.51, 0.56, 0.65, 1.6, 1.7, 1.5, 1.4], "at_275_°C_where_the_cycles_give_no_growth": {"left_on_each_nm2": {"I*": 4.0, "C*": 1.0, "CF*": 0.2}, "most_limiting_step": "CH3* + H* → CH4*, in the dose and purge of H2. Its barrier on the bare face is 0.44 eV. Made ten times faster both ways, it raises the growth a few cycles later from 0.13 to 0.45, the most of 33 tried that pile up no residue. Over the last 20 of 200 more cycles the mean growth is 0.45 with that haste, and 0.13 without."}}, "rev-vdW-DF2, if every adsorbate crowds every other": {"50 to 100 °C": "no growth of Rh, with solid C favoured", "125 to 200 °C": "no growth of Rh", "225 to 325 °C": "no growth of Rh, with solid C favoured", "350 to 650 °C": "self-limited growth"}, "rev-vdW-DF2, if a metal atom can join or leave the film with one halogen, as at a kink": {"50 to 100 °C": "no growth of Rh, with solid C favoured", "125 to 150 °C": "self-limited growth, with solid C favoured", "175 to 650 °C": "self-limited growth"}}, "one_simulated_cycle": {"about": "Cycle 32 of rev-vdW-DF2's simulation at 300 °C, on each nm². Only the largest amounts are given.", "doses": [{"dose": "Rh(hfac)(CO)2", "gases_given_off_less_taken_up": {"CO(g)": 9.9, "Rh(hfac)(CO)2(g)": -3.5, "CF3CHO(g)": 3.0, "H2(g)": 0.23, "HF(g)": 0.017}, "left_after_its_purge": {"CF*": 6.2, "I*": 4.5, "CF3CO*": 1.1, "F*": 0.64, "CF3*": 0.62}}, {"dose": "CH3CH2I", "gases_given_off_less_taken_up": {"CH3CH2I(g)": -13, "C2H4(g)": 12, "H2(g)": 6.1, "I2(g)": 5.2, "HF(g)": 4.0, "CO(g)": 1.1, "HI(g)": 0.15}, "left_after_its_purge": {"CF*": 7.9, "I*": 6.9, "C*": 0.57, "C2*": 0.35, "CH*": 0.34, "CHC*": 0.14}}, {"dose": "H2", "gases_given_off_less_taken_up": {"H2(g)": -24, "CH4(g)": 9.4, "HF(g)": 7.9, "HI(g)": 2.4, "C2H4(g)": 0.021}, "left_after_its_purge": {"I*": 4.5, "C*": 0.39}}]}, "simulated_window_up_to_400_°C": {"rev-vdW-DF2": "175 to 400 °C", "r²SCAN+rVV10": "175 to 400 °C", "optB88-vdW": "175 to 400 °C", "RPBE": "300 to 400 °C", "agreement": "All have one, and share 300 to 400 °C.", "rev-vdW-DF2, if every adsorbate crowds every other": "350 to 400 °C", "rev-vdW-DF2, if a metal atom can join or leave the film with one halogen, as at a kink": "175 to 400 °C", "what the precursor's own deposition leaves of each window if its carbon can also become graphite with no barrier": {"rev-vdW-DF2": "175 to 400 °C", "r²SCAN+rVV10": "175 to 400 °C", "optB88-vdW": "175 to 400 °C", "RPBE": "300 to 400 °C"}, "caveat": "Within rev-vdW-DF2's window, a long dose of the precursor by itself favours solid RhF3. It might go on decomposing on that solid, which the model can't show, so a real window may end far lower.", "solids_within_a_cycle": "At 300 °C rev-vdW-DF2 favours solid C after Rh(hfac)(CO)2, by 0.78 eV an atom; and C after CH3CH2I, by 0.96 eV an atom. The model keeps such atoms on top, for another dose to remove, so a real film may be less pure, or that solid.", "self-limited growth, without the window's other conditions": {"rev-vdW-DF2": "125 to 400 °C", "r²SCAN+rVV10": "175 to 400 °C", "optB88-vdW": "125 to 400 °C", "RPBE": "300 to 400 °C"}}}